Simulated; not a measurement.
{"series": "Core levels after a step on hydroxylated monoclinic HfO₂(-111), with 2.3 terminal OH and 2.3 bridging OH per nm²: MEt₃ binds at O–H and loses Et as C₂H₆", "what_changes": "the central atom M", "about": "These values are gathered from the members' own records, and the series may have further members that aren't given here. A pair of members is compared in the methods that have both. The methods disagree on it if two put it in opposite orders, each by more than any stated margin, and it's otherwise too close to tell if one is within that margin. Signs are counted likewise. A percentage is null where the mean size is within the margin. Agreement between methods doesn't show that they're right.", "quantities": [{"quantity": "C 1s binding energy from the clean face's vacuum level, in eV", "methods_and_checks": ["Plane-wave PAW DFT in VASP 6.6.1, as the difference of total energies with and without a core hole, corrected on a surface for the hole's periodic images. Each functional takes the same structure, which r²SCAN+rVV10 in our DFT code relaxed, mostly from a learned potential's proposal. Each element's binding energies are tied to one measured line, so the functionals' agreement on their size shows little, and it's their changes between members that test them. The runs have a frozen core, and on our test molecules r²SCAN's 2p shifts of Al, Si, P and S were on average 6 to 7% larger than all-electron PySCF's, by up to 0.6 eV, and some metals' were off by as large a share or more. A small shift whose initial- and final-state parts nearly cancel can be off by a larger one. A member with unlike atoms of an element gives the sort that its note names. Unless the quantity names an element, that atom can be of another element from one member to the next, as the one that binds comes first. Outside metals each face has its own zero, its vacuum level, so a change of binding energy between faces includes that of their potentials, and spectra wouldn't show it as it stands. Members can differ in their site and coverage, and their own records have the known errors."], "members": [{"member": "Al (monomer)", "note": "1s of C in C4H10Al, bonded to 2 H, C and Al; the mean of 1 at 288.29 and 1 at 288.58 in r²SCAN; its own record has a doubt; its sort is unchecked against measurements", "r²SCAN": 288.44, "HSE06": 288.49, "PBEsol": 288.53}, {"member": "Ga", "note": "1s of C in C4H10Ga, bonded to 2 H, C and Ga; its own record has a doubt; its sort is unchecked against measurements", "r²SCAN": 288.76, "HSE06": 288.8, "PBEsol": 288.85}], "agreement": {"margin": 0.1, "all methods": {"on_each_member's_sign": {"agree": 2, "disagree": 0}, "on_each_pair's_order": {"agree": 1, "disagree": 0}}, "HSE06 against r²SCAN": {"on_each_member's_sign": {"agree": 2, "disagree": 0}, "on_each_pair's_order": {"agree": 1, "disagree": 0}, "mean_difference": 0.045, "mean_absolute_difference_as_percent_of_the_mean_size": 0.0, "mean_absolute_difference_in_changes_between_members_as_percent_of_their_mean_size": 3.1}, "PBEsol against r²SCAN": {"on_each_member's_sign": {"agree": 2, "disagree": 0}, "on_each_pair's_order": {"agree": 1, "disagree": 0}, "mean_difference": 0.09, "mean_absolute_difference_as_percent_of_the_mean_size": 0.0, "mean_absolute_difference_in_changes_between_members_as_percent_of_their_mean_size": 0.0}}}, {"quantity": "shift from the substrate's own line, of a surface atom that the species has changed, in eV", "methods_and_checks": ["Plane-wave PAW DFT in VASP 6.6.1, as the difference of total energies with and without a core hole, corrected on a surface for the hole's periodic images. Each functional takes the same structure, which r²SCAN+rVV10 in our DFT code relaxed, mostly from a learned potential's proposal. Each element's binding energies are tied to one measured line, so the functionals' agreement on their size shows little, and it's their changes between members that test them. The runs have a frozen core, and on our test molecules r²SCAN's 2p shifts of Al, Si, P and S were on average 6 to 7% larger than all-electron PySCF's, by up to 0.6 eV, and some metals' were off by as large a share or more. A small shift whose initial- and final-state parts nearly cancel can be off by a larger one. A member with unlike atoms of an element gives the sort that its note names. Unless the quantity names an element, that atom can be of another element from one member to the next, as the one that binds comes first. Outside metals each face has its own zero, its vacuum level, so a change of binding energy between faces includes that of their potentials, and spectra wouldn't show it as it stands. Members can differ in their site and coverage, and their own records have the known errors."], "members": [{"member": "Al (monomer)", "note": "1s of surface O bonded to 2 Hf, and to Al of the species; its own record has a doubt; its sort is unchecked against measurements", "r²SCAN": -0.05, "HSE06": -0.06, "PBEsol": -0.09}, {"member": "Ga", "note": "1s of surface O bonded to 2 Hf, and to Ga of the species; its own record has a doubt; its sort is unchecked against measurements", "r²SCAN": -0.2, "HSE06": -0.2, "PBEsol": -0.2}], "agreement": {"margin": 0.1, "all methods": {"on_each_member's_sign": {"agree": 1, "disagree": 0, "too_close_to_tell": 1}, "on_each_pair's_order": {"agree": 1, "disagree": 0}}, "HSE06 against r²SCAN": {"on_each_member's_sign": {"agree": 1, "disagree": 0, "too_close_to_tell": 1}, "on_each_pair's_order": {"agree": 1, "disagree": 0}, "mean_difference": -0.005, "mean_absolute_difference_as_percent_of_the_mean_size": 4.0, "mean_absolute_difference_in_changes_between_members_as_percent_of_their_mean_size": 6.7}, "PBEsol against r²SCAN": {"on_each_member's_sign": {"agree": 1, "disagree": 0, "too_close_to_tell": 1}, "on_each_pair's_order": {"agree": 1, "disagree": 0}, "mean_difference": -0.02, "mean_absolute_difference_as_percent_of_the_mean_size": 16.0, "mean_absolute_difference_in_changes_between_members_as_percent_of_their_mean_size": 26.7}}}]}